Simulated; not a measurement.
{"formula": "ErPO4", "space_group": "I4_1/amd", "property": "point defect", "of": {"defect": "Zr on Er's site"}, "method": {"name": "HSE06 supercell at one k-point, with the atoms held where r²SCAN left them after a search in PBEsol, and corrected for its size, with a higher spin's energy counted from its closed shell's by a second code", "program": "VASP 6.6.1, with our DFT code for the band gap and the permittivities, our DFT code for the energy of a higher spin against its closed shell, and pydefect 0.10.1 for the correction", "known_error": "Twenty donors' levels were 0.13 eV from measured ones on average, but the eight deeper than 0.1 eV were 0.3 off and the worst 1.2. None of those checks against measurement had a state whose energy was counted from its closed shell's by a second code, as one is here."}, "notes": ["Charges from +1 to −1 were calculated, in a supercell of 72 atoms whose images lie 9.7 Å apart. There, at one mean-value k-point, away from Γ, VASP relaxed ten defect structures with PBEsol, and then, with r²SCAN, the best at each charge that the defect held. A relaxation stops, often at its first step in the second functional, once it is predicted to gain under 4 meV more in the first or 8 meV in the second, and that gain is counted. One that runs out of steps may have up to 50 meV left. The size correction (after Kumagai and Oba) uses a static permittivity of 8.0 to 9.2 by axis.", "Where Zr has a partly filled d or f shell, its levels are less sure, since its structures and spins come from semilocal functionals, and a hybrid too can misplace such a shell.", "The remaining notes are on the crystal's structure and ground state.", "Er is calculated as trivalent, with its 4f electrons held in the core, so their moment and levels are left out. Its PAW file is pslibrary's, regenerated with an added f projector that was set by agreement with VASP.", "The gap in r²SCAN is usually too narrow, but the 4f levels that are left out, above all Pr's and Tb's, can really lie inside a wide gap, and make the real one narrower still."], "caution": "Some of these results are doubtful; see the notes after them.", "values": {"host_band_gap_eV": 8.09, "stable_charges": [1, 0, -1], "transition_levels": [{"charges": "+1/0", "above_valence_band_eV": 5.16, "below_conduction_band_eV": 2.92}, {"charges": "0/-1", "above_valence_band_eV": 7.46, "below_conduction_band_eV": 0.63}]}, "structure": {"origin_choice": 2, "cell": {"a": 6.835, "c": 5.971}, "sites": [["Er", "4a", 0, 0.75, 0.125], ["P", "4b", 0, 0.25, 0.375], ["O", "16h", 0, 0.0741, 0.2138]], "relaxed_in": "r²SCAN", "starting_structure": "a measured one from the Crystallography Open Database"}, "ground_state": {"method": "r²SCAN", "program": "our DFT code", "energy_above_hull_meV_per_atom": 0, "magnetic_order_without_4f_moments": "none"}, "notes_on_the_results": {"notes": ["VASP then ran HSE06 on three of the defect's structures and on the perfect cell, with the atoms held. Those are the states that were stable in r²SCAN or might become so, with any other spin that lay lowest in PBEsol but that neither of the two could hold, and the hybrid hasn't tested any other charge. The valence-band top is the perfect cell's highest level, moved by r²SCAN's step from its k-point to the true top, and the gap of 8.1 eV is HSE06's by our DFT code. The 4f electrons of Er are held in the core, so any band edge, level or trapping that they would bring is left out.", "As the Fermi level rises through the gap, the defect's charge goes from +1 to 0, then −1. (+1/0) lies 5.16 eV above the valence-band top and 2.92 eV below the conduction-band bottom. (0/−1) lies 7.46 eV above the valence-band top and 0.63 eV below the conduction-band bottom.", "At a charge of +1, it has 8 O at 2.20 to 2.27 Å, where Er had 8 O at 2.28 to 2.35 Å. At a charge of 0, with one unpaired electron and 97% of the atoms' spin on one Zr, it has 8 O at 2.28 to 2.32 Å, where Er had 8 O at 2.28 to 2.35 Å. At a charge of −1, with two unpaired electrons and 71% of the atoms' spin on one Zr, it has 8 O at 2.21 to 2.62 Å, where Er had 8 O at 2.28 to 2.35 Å.", "Where a closed shell's last filled and first empty orbitals lay close in energy and were at least partly localised, our DFT code relaxed it in r²SCAN both without spin and as a triplet. For the charge of −1, where they lay 0.43 eV apart, the triplet was then relaxed in VASP too, and there it lies 0.44 eV lower than the closed shell, and so takes its place. Our DFT code then ran HSE06 on both spins, each held at its own structure in r²SCAN. The higher spin's energy is VASP's for the closed shell plus our DFT code's difference, and its atoms' spins are our DFT code's, by Hirshfeld's partition. In HSE06 the triplet at −1 is 0.40 eV lower than the closed shell, and takes its place. No state with opposed spins and no net moment was sought.", "Each charge's spin was chosen at a k-point that splits degenerate levels, and in PBEsol unless another came close there or a triplet was run as above, so a higher one may be the true one. Only the nearest neighbours are listed, so longer bonds may be left out.", "HSE06 often makes so wide a gap too narrow, by a few tenths of an eV or, in the widest, by over 2 eV, so levels may lie further from one edge or both than is given, and one just inside the true gap may be missed.", "The remaining notes are on the crystal's structure and ground state.", "Learned potentials relaxed some other structures of this formula and put them higher, and DFT didn't calculate them, so one may still be lower."]}, "run_times": {"this_property": ["Our DFT code, r²SCAN single point (12 atoms, 4×4×4 k-mesh): 5 s on 4 vCPUs (Intel Xeon 6975P-C).", "Our DFT code, HSE06 single point with band energies (12 atoms, 32 k-points, bands at 1 k-point): 18 s on 16 vCPUs (AMD EPYC).", "Our DFT code, r²SCAN single point with band energies (12 atoms, 5×5×5 k-mesh, bands at 4 k-points): 6 s on 4 vCPUs (AMD EPYC).", "Our DFT code, r²SCAN DFPT Γ-point phonons, permittivity and Born charges with their ground state (12 atoms, 4×4×4 k-mesh): 47 s on 16 vCPUs (AMD EPYC).", "pydefect, finite-size charge corrections, 15 runs: 2 to 3 s each on 4 vCPUs (AMD EPYC), summing to 36 s.", "Our DFT code, r²SCAN relaxation of a supercell's atoms, to compare its spins, 2 runs (72 atoms, 1 k-point): 75 s (3 steps) and 6.0 min (spin-polarised, 7 steps) on 4 vCPUs (Intel Xeon).", "Our DFT code, HSE06 single point of a supercell, to compare its spins, 2 runs (72 atoms, 1 k-point): 4.2 min (spin-polarised) and 5.0 min on 4 vCPUs (Intel Xeon).", "Its runs, timed or not, include those on the perfect crystal, and the semilocal search for the defect's structures."]}}